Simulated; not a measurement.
{"formula": "Hg3SnTe2F6", "space_group": "C2/m", "property": "spin–orbit splittings at the band edges", "method": {"name": "r²SCAN with spin–orbit coupling", "program": "dft", "known_error": "In our tests on 11 semiconductors with no atom heavier than tellurium, r²SCAN's split-off energies were typically 5% under the measured ones (in Carrier and Wei, arXiv:cond-mat/0403409), while its gaps are usually too narrow, and its spin splittings have had only one test against measurement (Sakano et al., arXiv:1205.3005)."}, "notes": ["The bands, and so the gap, were made self-consistent with spin–orbit coupling, with no atom moved.", "The crystal has an inversion, which with time reversal keeps every level twofold, so no band's spins are split.", "Coordinates of k are in the reciprocal axes of the conventional cell.", "The remaining notes are on the crystal's structure and ground state.", "The gap of a halide in r²SCAN+rVV10 is typically 25 to 35% too narrow, by our tests."], "structure": {"cell": {"a": 13.652, "b": 7.253, "c": 4.962, "beta": 100.2}, "sites": [["Hg", "2a", 0, 0, 0], ["Hg", "4f", 0.25, 0.25, 0.5], ["Sn", "2d", 0, 0.5, 0.5], ["Te", "4i", 0.198, 0, 0.1058], ["F", "4i", 0.3936, 0, 0.7229], ["F", "8j", 0.0739, 0.3011, 0.7232]], "relaxed_in": "r²SCAN+rVV10", "starting_structure": "a calculated one from the Alexandria database"}, "values": {"r²SCAN_gap_without_the_coupling_eV": 2.73, "r²SCAN_gap_with_the_coupling_eV": 2.66, "valence_top_at": "zone-boundary point k = (1, 0, 0)", "conduction_bottom_at": "near k = (0, 0, 0.06)", "valence_spin_splitting_meV": 0, "valence_spin_splitting_coefficient_α_eV_Å": 0, "conduction_spin_splitting_meV": 0, "conduction_spin_splitting_coefficient_α_eV_Å": 0}, "ground_state": {"method": "r²SCAN+rVV10", "program": "dft", "energy_above_hull_meV_per_atom": 0, "magnetic_order": "none"}, "notes_on_the_results": {"notes": ["Without the coupling, the valence edge at the zone-boundary point k = (1, 0, 0) has three levels within 372 meV. With it, the second pair of levels there lies 221 meV lower than the first, and the third 597 meV lower. The closest fit to one threefold level has a split-off energy of 401 meV. That doesn't count as a value, since levels so far apart may be unrelated, and fit by chance.", "Without the coupling, the conduction edge isn't a threefold level that lies clear of the other bands, so it gets no split-off energy."]}, "run_times": {"this_property": ["r²SCAN single point, 2 runs (12 atoms): 12 s (48 k-points) and 26 s (175 k-points) on 4 vCPUs (Intel Xeon).", "r²SCAN single point with band energies (12 atoms, 48 k-points, bands at 105 k-points): 10 s on 16 vCPUs (Intel Xeon).", "r²SCAN single point with band energies, 2 runs (12 atoms, 48 k-points): 17 s (bands at 20 k-points) and 22 s (bands at 49 k-points) on 4 vCPUs (Intel Xeon).", "r²SCAN+SOC single point with band energies (12 atoms, 48 k-points, with a search for the band edges over many further k-points): 27 s on 16 vCPUs (Intel Xeon).", "Together these used 15 vCPU-minutes."]}}